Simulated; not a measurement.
{"formula": "Mn2IrPt5", "space_group": "Pbam", "property": "magnetic ground state among collinear orders", "method": {"name": "r²SCAN", "program": "dft", "known_error": "On metals of V to Ni other than oxides and halides in our tests, it told rightly whether a magnet has a net moment or is an antiferromagnet in 82 of 96, made strong magnets' net moments 14% too large on average, and gave moments to 13 of 22 that have no magnetic order. Its competing phases and elements may have used any of our builds. Put on one zero, their energies agreed within 0.13 meV per atom in nine of ten, but about one magnetic run in fifty ended in another state."}, "notes": ["The moments are spins alone, and a site's is that within a sphere whose radius is about 0.4 of its atom's shortest bond.", "A label such as Pt1 counts that element's sites, in the structure's order.", "The values with spin–orbit coupling rest on a further run, with no atom moved and the spins started along c. All the others leave it out.", "The polarisation is averaged over about 0.1 eV.", "Moments that are too large can reverse the polarisation's sign, as they do in iron.", "In our tests r²SCAN made most magnetic metals' net moments too large, a few by over half. A weak moment can be several times too large, and even a large one may not be real."], "caution": "Some of these results are doubtful; see the notes after them.", "structure": {"cell": {"a": 5.515, "b": 11.017, "c": 3.889}, "sites": [["Mn", "4g", 0.2494, 0.1247, 0], ["Ir", "2b", 0, 0, 0.5], ["Pt", "2d", 0, 0.5, 0.5], ["Pt", "4g", 0.2481, 0.8776, 0], ["Pt", "4h", -0.0018, 0.7527, 0.5]], "relaxed_in": "r²SCAN", "starting_structure": "a calculated one from the Alexandria database"}, "values": {"magnetic_order": "ferromagnetic", "kind_of_order_is_decided_in_this_method": false, "net_moment_μB_per_formula_unit": 8.52, "magnetisation_T": 0.84, "site_moments_μB": {"Mn": 3.99, "Pt1": 0.13, "Pt2": 0.11, "Pt3": 0.14}, "spin_polarisation_at_fermi_level_percent": 22, "with_spin_orbit": {"sizes_of_spin_moments_μB": {"Mn": 3.96}, "net_spin_moment_μB_per_formula_unit": 8.39}, "without_it_on_the_same_k_points": {"sizes_of_spin_moments_μB": {"Mn": 3.98}, "net_spin_moment_μB_per_formula_unit": 8.46}, "list_of_orders": [{"order": "parallel spins", "energy_meV_per_magnetic_atom": 0}, {"order": "spins opposed in 1/3 of the Mn–Mn pairs at 3.89 Å and 7/12 at 5.51 Å", "energy_meV_per_magnetic_atom": 0.2}, {"order": "spins opposed in 2/3 of the Mn–Mn pairs at 3.89 Å and 2/3 at 5.51 Å", "energy_meV_per_magnetic_atom": 11.4}, {"order": "spins opposed in 1/3 of the Mn–Mn pairs at 3.89 Å and half at 5.51 Å", "energy_meV_per_magnetic_atom": 14.1}, {"order": "spins opposed in all of the Mn–Mn pairs at 3.89 Å and none at 5.51 Å", "energy_meV_per_magnetic_atom": 190}]}, "ground_state": {"method": "r²SCAN", "program": "dft", "energy_above_hull_meV_per_atom": 41}, "notes_on_the_results": {"notes": ["By their coarse meshes of k-points, the list's energies can be several meV off.", "The magnetic order is undecided, since the lowest states are too close to rank with confidence. One of them has opposed spins and no net moment, and the values are for another.", "This is the lowest state found from 12 collinear starts. The list's distances and energies, per Mn, are from rougher runs with fewer k-points, on the structure relaxed from parallel spins. With the two compared states relaxed and with the full k-points, the best other state lies within 0.1 meV per Mn of it. The best other state turns over less often than the simplest orders do, as with two layers up and two down, or unevenly, as with one spin in four. Against parallel spins, the lowest of the simplest lies at +14.9 meV per Mn with the full k-points. The list leaves out further states, from +19.0 up.", "By our own fit to the orders' energies, the couplings compete. So a non-collinear order, which this search leaves out, may be lower."]}}